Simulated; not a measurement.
{"fragment": "CH3CCHC(CH2)O", "formula": "C5H6O", "face": "Mo(321)", "about": "Part of a network of reactions for the thermal atomic layer deposition of Mo on itself. The slab was cut from the crystal at rev-vdW-DF2's lattice (a = 3.149 Å), and is 8.2 Å thick, with its lowest 45% of atoms held. It has narrow (110) terraces, between close-packed steps. In rev-vdW-DF2's tests of this slab with Cl, CO and an adatom, a finer k-mesh than the energies' moved an energy of adsorption by up to 0.02 eV (0.9%), a wider cell (where the site was the same) by 0.010 eV (0.5%), and more held layers by 0.007 eV (0.4%), where the percentages are of those energies' mean size.", "method": "Plane-wave PAW DFT. rev-vdW-DF2 made the structures and vibrations, from starts that learned potentials proposed, and r²SCAN+rVV10, optB88-vdW and RPBE are single points on those structures. optB88-vdW is close kin to rev-vdW-DF2, so their agreement shows little, and RPBE has no dispersion, so it binds large fragments too weakly. A star marks what is adsorbed. Each fragment is alone in its cell on a clean face, where a film that grows is crowded and rough. Energies are electronic, with no zero-point energy unless they say so. The slab is Mo66, with its lowest 30 atoms held, in a cell of 1.11 nm² by 25 Å, with a dipole correction. Its k-mesh is 2×2 shifted for structures and 3×3 for energies, which are extrapolated from a Gaussian smearing of 0.2 eV. Each energy had a search for lower electronic states. rev-vdW-DF2's also tested for a magnet, and the other methods have spin only where it found one. Free molecules and solids were relaxed in rev-vdW-DF2 too, in cells and meshes of their own, and each method has one cutoff for them and the slab. Atoms count as bonded within 1.22 times the sum of their covalent radii plus 0.1 Å, and hollows of different stacking aren't told apart. Wavenumbers are with the slab held still, so by the reduced mass the stretch of a bond to one of its atoms is too low, by up to about half where that atom is much the lighter.", "search": "The learned potential PET-MAD relaxed 64 starts, which were made by docking it at random sites. It then tried 32 changes to the lowest. Another learned potential relaxed 96 more starts. DFT relaxed 5 of the proposed structures.", "known_errors": ["Against 9 binding energies of H, O and small molecules on Ru, Rh and Ir, derived from measurements, the mean absolute error was 0.33 eV (29% of the mean size) in rev-vdW-DF2, 0.49 (43%) in r²SCAN+rVV10, 0.33 (29%) in optB88-vdW and 0.29 (25%) in RPBE. In rev-vdW-DF2, all of them were too strong. RPBE's error is mostly that of NH₃ and two alkanes, which it binds too weakly or not at all. In rev-vdW-DF2, 7 differences between them of over 0.2 eV (0.61 on average) were 25% off, and 100% had the right sign. So rev-vdW-DF2 missed our pass mark (0.2 eV and 25%, with differences under 50% off and 85% right in sign). Trends between faces are barely tested. No measured case had a halogen, a precursor or a large ligand, or was on Mo or a compound.", "A random 75 early fragments were searched again, about three times as hard and from another seed. In rev-vdW-DF2 that found a state over 0.1 eV lower (3% of a mean formation energy) in 6 of them, by at most 0.8 eV. The larger ones among them had had about 50 to 65 starts on PET-MAD, where later ones have 112."], "formation_energy_eV": {"reaction": "5 CH4(g) + H2O(g) → CH3CCHC(CH2)O* + 8 H2(g)", "rev-vdW-DF2": 2.59, "r²SCAN+rVV10": 2.92, "optB88-vdW": 2.68, "RPBE": 4.82, "range": "2.23 eV, 69% of their mean size (0.33 eV without RPBE)", "signs": "agree"}, "in_rev-vdW-DF2": {"bonded": "C to 2 Mo (×3); O to 2 Mo; C to 3 Mo; C to 1 Mo", "bonds_to_the_slab_Å": {"C1–Mo(s)": [2.33, 2.54], "C4–Mo(s)": [2.26, 2.67], "O5–Mo(s)": [2.15, 2.2], "C6–Mo(s)": [2.45, 2.51], "C8–Mo(s)": [2.17, 2.3, 2.31], "C9–Mo(s)": [2.63]}, "own_bonds_Å": {"C1–C4": 1.44, "C4–O5": 1.38, "C4–C6": 1.46, "C6–C8": 1.48, "C8–C9": 1.52}, "bader_charge_e": -1.75, "bader_charges_e": {"C1": -0.31, "C4": 0.39, "O5": -1.1, "C6": -0.21, "C8": -0.61, "C9": -0.01}, "work_function_eV": {"clean": 4.45, "with_it": 4.08}, "d_band_centre_of_the_bonded_atoms_when_clean_eV": -0.18, "largest_move_of_a_slab_atom_Å": 0.17, "wavenumbers_cm-1": "115 156 163 218 247 291 297 305 355 392 413 508 525 613 629 755 826 884 899 952 959 1038 1114 1184 1218 1296 1341 1366 1372 1446 2603 2823 2920 2921 2973 3026", "poses_and_their_eV_above_it_on_the_structures_mesh": [["C to 2 Mo (×3); O to 2 Mo; C to 3 Mo; C to 1 Mo", 0.0], ["C to 1 Mo (×4); O to 2 Mo; C to 3 Mo", 0.29], ["C to 3 Mo (×2); H to 1 Mo (×2); C to 2 Mo (×2); O to 2 Mo; C to 1 Mo", 0.33], ["C to 2 Mo; C to 1 Mo (×2); O to 2 Mo; C to 3 Mo (×2); H to 1 Mo", 0.34]], "structure_Å": "C1 0.00 0.00 1.31; H2 -0.86 -0.61 1.62; H3 0.97 -0.45 1.63; C4 -0.11 1.43 1.51; O5 1.03 2.20 1.62; C6 -1.40 2.10 1.41; H7 -2.24 1.59 1.91; C8 -1.43 3.58 1.29; C9 -1.96 4.37 2.47; H10 -1.22 4.42 3.29; H11 -2.91 3.96 2.85; H12 -2.20 5.45 2.22; Mo(s) -0.59 1.08 -0.67; Mo(s) 1.39 -0.77 -0.68; Mo(s) 0.52 3.58 0.06; Mo(s) 2.43 1.63 0.02; Mo(s) -2.52 2.99 -0.66; Mo(s) -1.59 5.36 0.06"}, "run_times": ["a search for a fragment's poses with the learned potential PET-MAD (78 atoms): 319 s on 16 vCPUs (AMD EPYC).", "relaxations with a learned potential, and not DFT (78 atoms): 24 s on one shared H100.", "rev-vdW-DF2 relaxation of a slab, 6 runs (66 to 78 atoms): 29 to 254 s each on 16 vCPUs (AMD EPYC, Intel Xeon).", "rev-vdW-DF2 single point on a slab, with a search for lower electronic states, 3 runs (66 to 78 atoms): 16 to 384 s each on 16 vCPUs (AMD EPYC).", "r²SCAN+rVV10 single point on a slab, with a search for lower electronic states, 2 runs (66 to 78 atoms): 117 to 179 s each on 16 vCPUs (AMD EPYC).", "optB88-vdW single point on a slab, with a search for lower electronic states, 2 runs (66 to 78 atoms): 36 to 146 s each on 16 vCPUs (AMD EPYC).", "RPBE single point on a slab, with a search for lower electronic states, 2 runs (66 to 78 atoms): 34 to 58 s each on 16 vCPUs (AMD EPYC).", "rev-vdW-DF2 force constants of an adsorbate by finite differences in the DFT code, 2 runs (78 atoms): 724 to 802 s each on 16 vCPUs (AMD EPYC, Intel Xeon)."]}